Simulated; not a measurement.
{"formula": "C9H13NO4", "space_group": "Cc", "property": "relaxed structure and formation energy", "method": {"name": "r²SCAN+rVV10", "program": "dft", "known_error": "On molecular and organic crystals with hydrogen in our tests, none with a Hubbard U, it put 14 formation energies 0.1 eV per atom below their measured enthalpies, and made volumes 5% too small, on average. Its competing phases and elements may have used any of our builds. Put on one zero, their energies agreed within 0.13 meV per atom in nine of ten, but about one magnetic run in fifty ended in another state."}, "notes": ["The hull is built from a list of measured and predicted phases of these elements, in the same method. Most of those were relaxed by a learned potential and then loosely by DFT, which in a few left the potential's cell as it was.", "The formation energy leaves out zero-point energy, which matters with so much hydrogen, and in our tests those of compounds rich in N–H bonds lay 0.06 to 0.19 eV per atom below their measured enthalpies.", "The cohesive energy is relative to free atoms, and not to free molecules.", "An organic compound can lie far above the hull and still keep, since its bonds change only over high barriers.", "The groups are judged by their atoms' distances, and leave out bonds to metals.", "A label such as C1 counts that element's sites, in the structure's order.", "The formation energy is relative to graphite, H₂ molecules, O₂ molecules and N₂ molecules.", "Our list of phases has no other structure of this formula, so none was compared.", "In a crystal of molecules, the gap in r²SCAN+rVV10 was typically 35 to 45% narrower than by G₀W₀ in our tests."], "values": {"formation_energy_eV_per_atom": -0.417, "energy_above_hull_meV_per_atom": 138, "cohesive_energy_eV_per_atom": 4.71, "band_gap_eV": 3.55, "gap_is_direct": false, "least_direct_gap_eV": 3.79, "density_g_per_cm3": 1.46, "volume_Å3_per_atom": 8.38, "magnetic_order": "none", "covalent_groups_of_non_metals_per_formula_unit": {"C2H8NO": 1, "C7H5O3": 1}, "dimensions_of_bonding": 0, "is_polar": true, "nearest_neighbours_Å": {"H–O": 1.0, "H–N": 1.02, "C–H": 1.08, "C–O": 1.27, "C–C": 1.38}, "neighbours": {"C1": "2 H at 1.09 Å (109° apart), 1 N at 1.49 Å and 1 C at 1.51 Å (N–C–C 111°)", "C2": "2 H at 1.09 Å (108° apart), 1 O at 1.42 Å and 1 C at 1.51 Å (O–C–C 112°)", "C3": "1 O at 1.34 Å and 2 C at 1.40 Å", "C4, C5, C6 and C7": "1 H at 1.08 Å and 2 C at 1.38 to 1.40 Å (C–C–C 120 to 121°)", "C8": "3 C (2 at 1.40 and 1 at 1.48 Å)", "C9": "2 O at 1.27 Å (122° apart) and 1 C at 1.48 Å", "H1, H2, H3, H4, H6, H7, H8 and H9": "1 C at 1.08 to 1.09 Å", "H5 and H13": "1 O at 1.00 Å, facing 1 O at 1.61 to 1.63 Å (O–H···O 167 to 177°)", "H10 and H12": "1 N at 1.05 Å, facing 1 O at 1.66 to 1.73 Å (N–H···O 161 to 166°)", "H11": "1 N at 1.02 Å, facing 1 O at 2.03 Å (N–H···O 133°)", "O1 and O2": "1 H at 1.00 Å and 1 C at 1.34 to 1.42 Å", "O3 and O4": "1 C at 1.27 Å", "N": "3 H (1 at 1.02 and 2 at 1.05 Å) and 1 C at 1.49 Å"}, "lowest_mixture_of_other_formulas": [{"formula": "H2O", "space_group": "R-3", "share_of_atoms": 0.333, "formation_energy_eV_per_atom": -1.067, "structure_is_from": "the Materials Project"}, {"formula": "C", "share_of_atoms": 0.315}, {"formula": "NH3·H2O", "space_group": "Pbca", "share_of_atoms": 0.259, "formation_energy_eV_per_atom": -0.675}, {"formula": "CH4", "space_group": "I-43m", "share_of_atoms": 0.093, "formation_energy_eV_per_atom": -0.258, "structure_is_from": "the Materials Project"}], "energy_above_that_mixture_meV_per_atom": 138}, "structure": {"cell": {"a": 20.731, "b": 4.458, "c": 10.875, "beta": 115.71}, "sites": [["C", "4a", 0, -0.0144, 0], ["C", "4a", 0.0286, 0.0201, 0.3936], ["C", "4a", 0.1697, 0.3751, 0.3441], ["C", "4a", 0.1918, 0.4561, 0.481], ["C", "4a", 0.2102, 0.1682, 0.3102], ["C", "4a", 0.2536, 0.3347, 0.5812], ["C", "4a", 0.2717, 0.0481, 0.4116], ["C", "4a", 0.2949, 0.1299, 0.5483], ["C", "4a", 0.3607, 0.0033, 0.156], ["H", "4a", 0.0002, 0.1897, 0.3162], ["H", "4a", 0.007, 0.2347, 0.5477], ["H", "4a", 0.0279, 0.1535, 0.0782], ["H", "4a", 0.0849, 0.0859, 0.4438], ["H", "4a", 0.0824, 0.3948, 0.7819], ["H", "4a", 0.1601, 0.3853, 0.0071], ["H", "4a", 0.1922, 0.1002, 0.2047], ["H", "4a", 0.2702, 0.4002, 0.6866], ["H", "4a", 0.3028, 0.1117, 0.885], ["H", "4a", 0.3963, 0.3916, 0.8616], ["H", "4a", 0.4016, 0.4703, 0.5063], ["H", "4a", 0.4103, 0.2343, 0.3902], ["H", "4a", 0.4751, 0.2141, 0.2537], ["O", "4a", 0.0239, 0.2652, 0.8319], ["O", "4a", 0.1104, 0.4893, 0.2432], ["O", "4a", 0.3775, 0.0655, 0.7795], ["O", "4a", 0.3985, 0.1804, 0.1229], ["N", "4a", 0.422, 0.4457, 0.4363]], "relaxed_in": "r²SCAN+rVV10", "before_relaxation": {"source": "a measured one from the Crystallography Open Database", "space_group": "Cc", "cell": {"a": 21.318, "b": 4.499, "c": 11.179, "beta": 116.69}, "sites": [["C", "4a", 0, 0.0045, 0], ["C", "4a", 0.0292, 0.0101, 0.4006], ["C", "4a", 0.1712, 0.3734, 0.3494], ["C", "4a", 0.1926, 0.4402, 0.4836], ["C", "4a", 0.2113, 0.1822, 0.3142], ["C", "4a", 0.2537, 0.3173, 0.5812], ["C", "4a", 0.2727, 0.0622, 0.4125], ["C", "4a", 0.2949, 0.1285, 0.547], ["C", "4a", 0.3606, 0.0069, 0.153], ["H", "4a", 0.0045, 0.1634, 0.3352], ["H", "4a", 0.0126, 0.1754, 0.5536], ["H", "4a", 0.0209, 0.1715, 0.0597], ["H", "4a", 0.0783, 0.0666, 0.4468], ["H", "4a", 0.0869, 0.4405, 0.7807], ["H", "4a", 0.1658, 0.4326, 0.0078], ["H", "4a", 0.1969, 0.1346, 0.2247], ["H", "4a", 0.2674, 0.3614, 0.6708], ["H", "4a", 0.2995, 0.0645, 0.8882], ["H", "4a", 0.4029, 0.3964, 0.8715], ["H", "4a", 0.4057, 0.4785, 0.4938], ["H", "4a", 0.4104, 0.2847, 0.394], ["H", "4a", 0.4825, 0.2116, 0.2781], ["O", "4a", 0.0235, 0.2618, 0.833], ["O", "4a", 0.1113, 0.4865, 0.2489], ["O", "4a", 0.3757, 0.0454, 0.7739], ["O", "4a", 0.3979, 0.1686, 0.1189], ["N", "4a", 0.4218, 0.4622, 0.433]]}}, "measured": ["Measured at an unlisted temperature: a = 21.318 Å, b = 4.499 Å, c = 11.179 Å and β = 116.69° (Crisan et al., Crystal Growth & Design, 2013; COD 4507211). The relaxed volume is 5.5% smaller. In the measured cell, the relaxed fractional coordinates put every atom but H within 0.12 Å of its measured place, and every H within 0.29 Å. A measured place of H is often rough, above all where it was found with X-rays, which hardly see H and put it too near the atom that it is bonded to."], "notes_on_the_results": {"notes": ["DFT reaches this structure both by itself and after a learned potential has taken the relaxation's first steps. No distortion of lower symmetry was looked for, except any that an order of spins or orbitals brings, so the crystal may be unstable against one.", "Its volume ends 5% smaller than in the measured structure from which it began. The calculation leaves out thermal and zero-point expansion.", "The strongest bonds, judged by their lengths, form separate C₇H₅O₃ and C₂H₈ON groups, and the shortest contact between those is H–O at 1.61 Å. Between atoms other than H it is O–O at 2.62 Å.", "No moments survive from a start with parallel spins.", "The band gap is indirect, from the zone-boundary point k = (0.5, 0.5, −0.5) to the zone-boundary point k = (1, 0, 0). The least direct gap lies at the zone-boundary point k = (1, 0, 0). Here k is in the reciprocal axes of the conventional cell."]}, "run_times": {"relaxation_and_ground_state": ["The learned potential PET-MAD, first guess at the structure, which DFT may not use (54 atoms): 35 s on 4 vCPUs (Intel Xeon).", "r²SCAN+rVV10 single point, 2 runs (54 atoms, 24 k-points, spin-polarised): 18 to 20 s each on 16 vCPUs (Intel Xeon).", "r²SCAN+rVV10 relaxation, 4 runs (54 atoms): from 22 s (15 k-points, 10 steps) to 33 s (20 k-points, 6 steps) on 16 vCPUs (Intel Xeon), summing to 1.9 min.", "r²SCAN+rVV10 single point with band energies, 3 runs (54 atoms, 24 k-points): from 14 s (bands at 15 k-points) to 49 s (bands at 74 k-points) on 16 vCPUs (Intel Xeon), summing to 94 s.", "Together these used 68 vCPU-minutes."]}}